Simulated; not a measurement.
{"formula": "Rh4Ge3Si", "space_group": "Pm", "property": "orbital make-up of the electronic states", "method": {"name": "r²SCAN, with Löwdin's projections of the states", "program": "our DFT code", "known_error": "In our tests on 61 crystals, our DFT code and VASP agreed within 0.05 eV on a centre and 1 point on a share nine times in ten, but another choice of orbitals often changes a share by 10 to 60% of itself, and typically moves a centre by 0.1 eV, or by 0.3 for an early metal's d and 0.7 for a metal's p."}, "notes": ["Our DFT code projects the states on free atoms' orbitals, made orthogonal by Löwdin's method, and our own script averages over energy, so counts and shares are approximate.", "A shell's centre is the mean energy of the middle 80% of its filled states, over all its element's atoms, and its marks are the means around their 10% and 90% points. Its count includes its share of the bonds, so a formally empty shell has one too.", "Energies are from the Fermi level, and states are counted down to −12 eV, or −17 for Ge 4s, Ge 4p and Si 3p. A shell may have gaps between its marks, so its centre is a mean and needn't be a level. Weight in a distant band can pull a mark far out, and the centre too.", "Densities of states are of both spins, and are converged to about 5%, except beside narrow peaks and in dips. Those at the Fermi level are averaged over about 0.1 eV, so beside a steep edge they take in its tail.", "The rest of the states lies in shells that aren't named, such as most elements' outer s, or in no orbital, as between the atoms. Most metals' empty p shells aren't projected on, so their neighbours' counts and shares take in part of that weight."], "values": {"filled_shells": {"Rh 4d": {"electrons_per_atom": 8.4, "centre_eV": -2.86, "lower_mark_eV": -5.4, "upper_mark_eV": -1.0}, "Ge 4s": {"electrons_per_atom": 1.4, "centre_eV": -9.07, "lower_mark_eV": -11.3, "upper_mark_eV": -3.9}, "Ge 4p": {"electrons_per_atom": 2.6, "centre_eV": -3.86, "lower_mark_eV": -7.5, "upper_mark_eV": -1.0}, "Si 3p": {"electrons_per_atom": 2.6, "centre_eV": -3.94, "lower_mark_eV": -7.4, "upper_mark_eV": -1.0}}, "states_at_the_fermi_level_per_eV_per_atom": 0.46, "mean_states_per_eV_per_atom_in_ranges_from_the_fermi_level": {"−1.5 to 0 eV": 0.73, "−0.3 to 0 eV": 0.54, "0 to 0.3 eV": 0.29, "0 to 1.5 eV": 0.27}, "shares_at_the_fermi_level_percent": {"Rh 4d": 60, "Ge 4p": 23, "Si 3p": 6, "Ge 4s": 4, "the rest": 6}, "states_at_the_fermi_level_per_eV_per_atom_of_its_element": {"Rh 4d": 0.56, "Ge 4s": 0.046, "Ge 4p": 0.28, "Si 3p": 0.24}}, "structure": {"cell": {"a": 5.638, "b": 3.245, "c": 6.436, "beta": 89.89}, "sites": [["Rh", "1a", 0, 0, 0], ["Rh", "1a", 0.4904, 0, 0.0902], ["Rh", "1b", 0.0046, 0.5, 0.583], ["Rh", "1b", 0.4986, 0.5, 0.4854], ["Ge", "1a", 0.3092, 0, 0.7262], ["Ge", "1a", 0.811, 0, 0.3508], ["Ge", "1b", 0.6908, 0.5, 0.8515], ["Si", "1b", 0.19, 0.5, 0.226]], "relaxed_in": "r²SCAN", "starting_structure": "a calculated one from the Open Quantum Materials Database"}, "ground_state": {"method": "r²SCAN", "program": "our DFT code", "energy_above_hull_meV_per_atom": 10, "magnetic_order": "none"}, "notes_on_the_results": {"notes": ["Within 1.5 eV of the Fermi level the density of states, per eV and atom and averaged over about 0.1 eV, is highest (1.25) at −1.30 eV. Within 1.5 eV of the Fermi level it is lowest (0.20) at +0.50 eV."]}, "run_times": {"this_property": ["Our DFT code, r²SCAN single point with density of states (8 atoms, 462 k-points, 2,400-point k-mesh for the density of states): 49 s on 16 vCPUs (AMD EPYC)."]}}